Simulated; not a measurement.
{"formula": "La2Pt3Zn6", "space_group": "P-62m", "property": "relaxed structure and formation energy", "method": {"name": "r²SCAN", "program": "our DFT code", "known_error": "On alloys and other crystals with few anions or none in our tests, it missed measured formation enthalpies by 0.05 eV per atom and volumes by 1.5% on average. Its competing phases and elements may have used any of our builds. Put on one zero, their energies agreed within 0.13 meV per atom in nine of ten, but about one magnetic run in fifty ended in another state."}, "notes": ["A learned potential took the relaxation's first steps, and DFT finished it. No distortion of lower symmetry was looked for, except any that an order of spins or orbitals brings, so the crystal may be unstable against one.", "The values with spin–orbit coupling rest on a further run, with no atom moved. All the others leave it out. In our tests on six compounds, our DFT code and VASP differed by 0.01 eV per atom on average in the coupling's effect on the formation energy.", "The hull is built from a list of measured and predicted phases of these elements, in the same method. Most of those were relaxed by a learned potential and then loosely by DFT, which in a few left the potential's cell as it was.", "In our tests the cohesive energies of 22 transition metals missed by 0.4 eV per atom on average, and a compound carries its elements' errors in proportion.", "The states at the Fermi level are averaged over about 0.1 eV.", "A label such as Zn1 counts that element's sites, in the structure's order.", "The formation energy is relative to double hcp La, fcc Pt and hcp Zn.", "Our list of phases has no other structure of this formula, so none was compared."], "structure": {"cell": {"a": 7.766, "c": 4.02}, "sites": [["La", "2c", "1/3", "2/3", 0], ["Pt", "3g", 0.3915, 0, 0.5], ["Zn", "3f", 0.187, 0, 0], ["Zn", "3g", 0.7244, 0, 0.5]], "relaxed_in": "r²SCAN", "before_relaxation": {"source": "a calculated one from the Alexandria database", "space_group": "P-62m", "cell": {"a": 7.812, "c": 4.072}, "sites": [["La", "2c", "1/3", "2/3", 0], ["Pt", "3g", 0.3935, 0, 0.5], ["Zn", "3f", 0.1891, 0, 0], ["Zn", "3g", 0.725, 0, 0.5]]}}, "values": {"formation_energy_eV_per_atom": -0.701, "energy_above_hull_meV_per_atom": 55, "cohesive_energy_eV_per_atom": 3.77, "band_gap_eV": 0.0, "states_at_fermi_level_per_eV_per_atom": 0.43, "unenhanced_sommerfeld_coefficient_mJ_per_K2_per_mol_of_atoms": 1.0, "density_g_per_cm3": 9.93, "volume_Å3_per_atom": 19.09, "magnetic_order": "none", "formation_energy_with_spin_orbit_eV_per_atom": -0.683, "band_gap_with_spin_orbit_eV": 0.0, "states_at_fermi_level_with_spin_orbit_per_eV_per_atom": 0.45, "dimensions_of_bonding": 3, "is_polar": false, "nearest_neighbours_Å": {"Zn–Zn": 2.52, "Pt–Zn": 2.56, "La–Pt": 3.13}, "neighbours": {"La": "6 Pt at 3.13 Å, 9 Zn (3 at 3.31 and 6 at 3.48 Å) and 2 La at 4.02 Å", "Pt": "5 Zn (2 at 2.56, 1 at 2.59 and 2 at 2.71 Å) and 4 La at 3.13 Å", "Zn1": "6 Zn (2 at 2.52 and 4 at 2.76 Å), 2 Pt at 2.56 Å and 2 La at 3.31 Å", "Zn2": "3 Pt (1 at 2.59 and 2 at 2.71 Å), 4 Zn at 2.76 Å and 4 La at 3.48 Å"}, "lowest_mixture_of_other_formulas": [{"formula": "LaPt2Zn4", "space_group": "P4_2/mnm", "share_of_atoms": 0.705, "formation_energy_eV_per_atom": -0.74, "structure_is_from": "Alexandria"}, {"formula": "LaPtZn", "space_group": "Pnma", "share_of_atoms": 0.214, "formation_energy_eV_per_atom": -0.972, "structure_is_by_analogy": true}, {"formula": "La3Zn22", "space_group": "I4_1/amd", "share_of_atoms": 0.081, "formation_energy_eV_per_atom": -0.314, "structure_is_from": "the Materials Project"}], "energy_above_that_mixture_meV_per_atom": 55}, "notes_on_the_results": {"notes": ["No lower state came from starting with parallel spins."]}, "run_times": {"relaxation_and_ground_state": ["The learned potential PET-MAD, first guess at the structure, which DFT may not use (11 atoms): 16 s on 4 vCPUs (AMD EPYC).", "Our DFT code, r²SCAN single point, 5 runs (11 atoms): from 11 s (225 k-points, light settings) to 28 s (588 k-points) on 4 vCPUs (AMD EPYC), summing to 1.7 min.", "Our DFT code, r²SCAN relaxation (11 atoms, 225 k-points, 5 steps): 13 s on 16 vCPUs (AMD EPYC).", "Our DFT code, r²SCAN single point with band energies (11 atoms, 250 k-points, bands at 120 k-points): 14 s on 16 vCPUs (AMD EPYC).", "Our DFT code, r²SCAN single point with density of states (11 atoms, 112 k-points, 896-point k-mesh for the density of states): 26 s on 4 vCPUs (AMD EPYC).", "Our DFT code, r²SCAN+SOC single point with density of states (11 atoms, 112 k-points, 896-point k-mesh for the density of states): 31 s on 16 vCPUs (AMD EPYC).", "Together these used 25 vCPU-minutes."]}}